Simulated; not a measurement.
{"property": "XPS core-level shifts at a defect", "host": "zinc-blende CdTe", "formula": "CdTe", "space_group": "F-43m", "defect": "As on a site of Te next to P on a site of Te", "symbol": "As_Te–P_Te(+2)", "charge": 2, "series": ["Core-level shifts of As in zinc-blende CdTe", "Core-level shifts of P in zinc-blende CdTe", "Core-level shifts of the host's atoms around a guest on a site of Te next to P on a site of Te in zinc-blende CdTe"], "method": "Every value is calculated by DFT, and not measured, in the plane-wave PAW program VASP 6.6.1. The cell has 216 sites, on a lattice from r²SCAN in our DFT code, with one mean-value k-point, a cutoff of 320 eV and the PAW files As_GW, Cd, P_GW and Te_GW. The start is the lowest state of this charge in an earlier search of many sites, shapes and spins, in r²SCAN and HSE06. Its relaxation is in the meta-GGA r²SCAN, as a closed shell. That state's bonds, charges and core levels are used to choose at most three atoms, within 5.5 Å of the defect. On that structure, r²SCAN, the screened hybrid HSE06 and the GGA PBEsol give each one's binding energy as the difference of two total energies (ΔSCF), without and with a whole core hole. Its electron leaves the cell, the valence electrons relax, and the atoms and the other core electrons are held. The hole has no spin, and there is no spin–orbit coupling. Such an energy holds a constant of the PAW file, so only its shift is given, from a reference in the same supercell. Our own code aligns each cell with the perfect one by its far atoms' core levels, and takes out the potential of a charged defect's images, as Kumagai and Oba's point charges (Phys. Rev. B 89, 195205) in the crystal's calculated static permittivity. Bader charges are from critic2, with the smooth valence density summed in the whole density's basins, so they can differ from all-electron ones. The warm-ups start from neutral atoms' density, which in a charged cell draws a harmless warning from VASP's mixer (BRMIX).", "definitions": "A positive shift is to a higher binding energy. It's that between two peaks of one sample, with one Fermi level, in the limit of few defects. A defect that moves the Fermi level also moves all the peaks together, which isn't counted. A charged defect's own potential is counted, with no screening by free carriers or by a nearby defect of the other sign. The initial-state part is from the Kohn–Sham core level in the ground state, and the screening part is the rest, which is negative where the electrons screen the hole better than at the reference. The final state is the one that an SCF with a closed shell reached, and there are no satellites, widths or intensities. Few atoms lie beside a dilute defect, so a shift doesn't show that its peak could be seen. A small v is a vacancy.", "lab_check": "This method missed its lab check, whose mark was a mean miss of 25%. On 36 shifts of a host's atom with one or two known bonds changed, r²SCAN's mean miss was 0.63 eV, or 56% of the measured shifts' mean size (59% in HSE06 and 52% in PBEsol). Of the 34 that were measured at 0.3 eV or more, it gave 33 the right sign and 1 almost no shift, but it gave the smaller shift of Si–H in silicon the wrong sign. All are lines of O, C, Si, Ge or As, so no metal's line was checked, and none was measured at a lone defect in a bulk crystal. They are of the same bond at a surface, at an interface or in a film, where its strain, screening and charge differ. Our shift was too large in 13 of the 14 where our defect was charged (mostly O–H), and too small in 15 of the 22 where it was neutral. On 6 shifts between two forms of a guest, mostly in heavily doped or implanted samples, r²SCAN's mean miss was 2.55 eV (89%), with every sign right. Most of that miss is from two shifts in SiO₂ between forms of opposite charge, which it made about 2.5 times too large.", "known_error": "In our tests in r²SCAN, a cell about twice as large moved 35 shifts at 16 charged defects by a mean 0.02 eV (1.5% of their mean size) and at most 0.08, and 12 shifts at 6 neutral ones by a mean 0.04 eV (6%) and at most 0.15, at a deep defect in silicon. A cutoff of 600 eV with harder PAW files for the light elements moved 20 shifts by a mean 0.01 eV (0.7%). Like atoms' core levels in the perfect cells differ by up to 0.04 eV, and mostly by under 0.01, so a shift of under 0.1 eV means little. Searching 61 defects again, with three times the random moves, found a lower state at 7 of their 183 stable charges (4%).", "notes": ["This PAW file for As freezes the shallow 3d shell that holds the hole, which can put its shifts off, above all beside O or F. ", "In our tests on a few gas molecules, the frozen core of this PAW file for P made P 2p shifts about 8% larger than all-electron ΔSCF's in PySCF."], "lines": [{"line": "As 3d", "atom": "As1", "which": "the defect's own As", "neighbours_in_r²SCAN": "1 P at 2.34 Å, 2 Cd at 2.65 to 2.85 Å and 1 Te at 2.71 Å", "Bader_charge_in_r²SCAN_e": -0.21, "against": "the line of As_Te(-1) in the same crystal", "note": "With the hole the lowest empty level lies only 0.17 eV in PBEsol above the highest filled one, at this k-point. So some charge may have fallen towards that hole, or another final state may lie close by, and this shift is less sure.", "shift_eV": {"r²SCAN": 2.26, "HSE06": 2.33, "PBEsol": 1.99}, "agreement_between_methods": "The three methods agree on the sign. They span 0.34 eV, or 16% of their mean size.", "parts_in_r²SCAN_eV": {"initial_state": 2.24, "screening": 0.02}, "alignment_and_images_included_in_r²SCAN_eV": 0.53, "reference_sites_in_r²SCAN": [{"neighbours": "4 Cd at 2.59 Å", "Bader_charge_e": -0.69}]}, {"line": "P 2p", "atom": "P2", "which": "the defect's own P", "neighbours_in_r²SCAN": "1 As at 2.34 Å and 3 Cd at 2.50 to 2.60 Å", "Bader_charge_in_r²SCAN_e": -0.58, "against": "the line of P_Te(-1) in the same crystal", "shift_eV": {"r²SCAN": 1.58, "HSE06": 1.63, "PBEsol": 1.42}, "agreement_between_methods": "The three methods agree on the sign. They span 0.21 eV, or 14% of their mean size.", "parts_in_r²SCAN_eV": {"initial_state": 1.54, "screening": 0.04}, "alignment_and_images_included_in_r²SCAN_eV": 0.53, "reference_sites_in_r²SCAN": [{"neighbours": "4 Cd at 2.51 Å", "Bader_charge_e": -0.78}]}, {"line": "Cd 3d", "atom": "Cd3", "which": "the Cd whose bonds the defect changes most, or one of several such, which is on or near a site of its own, 2.5 Å from the nearest part of the defect", "neighbours_in_r²SCAN": "1 P at 2.50 Å and 2 Te at 2.78 to 2.79 Å", "Bader_charge_in_r²SCAN_e": 0.58, "against": "the line of Cd in the perfect crystal", "shift_eV": {"r²SCAN": 0.71, "HSE06": 0.75, "PBEsol": 0.68}, "agreement_between_methods": "The three methods agree on the sign. They span 0.07 eV, or 10% of their mean size.", "parts_in_r²SCAN_eV": {"initial_state": 0.69, "screening": 0.02}, "alignment_and_images_included_in_r²SCAN_eV": 0.32, "reference_sites_in_r²SCAN": [{"neighbours": "4 Te at 2.84 Å", "Bader_charge_e": 0.6}]}], "structure_in_r²SCAN": {"shape": "One As lies between the sites, with 1 P at 2.34 Å, 2 Cd at 2.65 to 2.85 Å and 1 Te at 2.71 Å. One P lies between the sites, with 1 As at 2.34 Å and 3 Cd at 2.50 to 2.60 Å. A 4-fold site of Te is empty, 1.96 Å from the As and 3.54 Å from the P. A 4-fold site of Te is empty, 3.57 Å from the As and 1.23 Å from the P. The two empty sites are 4.64 Å apart. Those two atoms are 2.34 Å apart.", "largest_force_eV_per_Å": 0.03, "triplet_above_the_closed_shell_at_this_structure_and_k_point_eV": 1.27, "nearest_and_most_shifted_atoms": {"columns": "atom, x, y and z (Å from the defect's middle), Bader charge (e), and initial-state shift (eV; As 3d, Cd 3d, P 2p and Te 3d) from its own site in the perfect crystal, or for one of the defect's own atoms from its reference", "rows": ["As1 -0.903 -0.891 0.545 -0.21 +2.24", "P2 -0.023 0.835 -0.765 -0.58 +1.54", "Cd3 2.373 0.358 -0.215 +0.58 +0.69", "Cd4 -1.114 0.065 -2.987 +0.63 +0.41", "Cd5 -1.139 3.003 0.131 +0.61 +0.29", "Cd6 -0.900 -3.487 0.005 +0.57 +0.67", "Te7 -2.935 -1.413 -1.176 -0.44 +0.77", "Cd8 -1.582 0.153 3.103 +0.59 +0.44", "Cd9 2.503 3.710 -3.572 +0.56 +0.79", "Cd10 2.516 -3.655 3.786 +0.57 +0.81", "Te11 -3.203 1.996 1.807 -0.58 +0.13", "Cd12 -4.776 0.276 0.251 +0.58 +0.31", "Te13 0.348 1.538 4.794 -0.60 +0.45", "Te14 -2.724 -4.817 1.716 -0.58 +0.52", "Te15 -2.712 4.838 -1.478 -0.59 +0.33", "Te16 -2.736 1.650 -4.709 -0.59 +0.39", "Te17 3.796 -1.629 -1.554 -0.58 +0.52", "Te18 3.778 -4.922 1.681 -0.58 +0.54", "Te19 0.613 -5.016 -1.675 -0.56 +0.52"]}, "references": {"As_Te(-1)": "One As lies on a 4-fold site of Te, with 4 Cd at 2.59 Å.", "P_Te(-1)": "One P lies on a 4-fold site of Te, with 4 Cd at 2.51 Å."}, "primitive_cell_Å": ["3.2787 -3.2787 0.0000", "-3.2787 0.0000 -3.2787", "3.2787 3.2787 0.0000"], "supercell_matrix": [[-3, -6, -3], [-3, 0, 3], [-3, 0, -3]], "nearest_image_Å": 19.7}, "run_times": ["r²SCAN relaxation in VASP, with core levels and a triplet's single point, 3 runs (216 atoms): 1,800 to 5,592 s each on 16 vCPUs (AMD EPYC, Intel Xeon).", "r²SCAN relaxation of the perfect cell in VASP, with core levels (216 atoms): 1,719 s on 16 vCPUs (AMD EPYC).", "r²SCAN single point in VASP, and its Bader charges in critic2, 4 runs (216 atoms): 1,289 to 2,111 s each on 16 vCPUs (AMD EPYC).", "r²SCAN single points without a core hole and with each, in VASP, from a semilocal warm-up, 5 runs (216 atoms): 1,586 to 4,147 s each on 16 vCPUs (AMD EPYC, Intel Xeon).", "HSE06 single point without a core hole, in VASP, from a semilocal warm-up, 4 runs (216 atoms): 5,432 to 7,126 s each on 16 vCPUs (AMD EPYC, Intel Xeon).", "HSE06 single point with a core hole, in VASP, from a semilocal warm-up, 7 runs (216 atoms): 4,794 to 8,454 s each on 16 vCPUs (AMD EPYC, Intel Xeon).", "PBEsol single points without a core hole and with each, in VASP, from a semilocal warm-up, 5 runs (216 atoms): 1,203 to 3,085 s each on 16 vCPUs (AMD EPYC, Intel Xeon).", "PBEsol single point without a core hole, in VASP, from a semilocal warm-up (216 atoms): 646 s on 16 vCPUs (Intel Xeon)."]}